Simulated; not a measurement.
{"series": "Guests making the same hops into vacancies of amorphous MoN: hop 1, between sites of Mo", "what_changes": "the guest", "about": "These values are gathered from the members' own records, and the series may have further members that aren't given here. A pair of members is compared in the methods that have both. The methods disagree on it if two put it in opposite orders, each by more than any stated margin, and it's otherwise too close to tell if one is within that margin. Signs are counted likewise. A percentage is null where the mean size is within the margin. Agreement between methods doesn't show that they're right.", "quantities": [{"quantity": "the energy of putting the guest on that site, against both elements, in eV", "methods_and_checks": ["Plane-wave PAW DFT, on paths that a learned potential proposed, in cells of 100 to 120 atoms that learned potentials quenched. The other methods are single points on them, and PBEsol's and RPBE's are scaled to their own volumes. This sort of host hasn't been checked. In metallic glasses, changes between guests in the main method's mean activation over the host's own atom missed those in measured activation energies of diffusion by 105% of their size. Sites differ, and one guest's barriers in one host scatter by a median 60% of their mean."], "members": [{"member": "Li", "r²SCAN": 0.17, "PBEsol": 0.45, "RPBE": 0.19}, {"member": "Be", "r²SCAN": 0.51, "PBEsol": 0.74, "RPBE": 0.46}, {"member": "B", "r²SCAN": 1.28, "PBEsol": 1.51, "RPBE": 1.11}, {"member": "Na", "r²SCAN": 1.81, "PBEsol": 2.21, "RPBE": 2.05}, {"member": "Mg", "r²SCAN": 0.24, "PBEsol": 0.51, "RPBE": 0.37}, {"member": "Al", "r²SCAN": -0.02, "PBEsol": 0.23, "RPBE": 0.09}, {"member": "Si", "r²SCAN": 0.97, "PBEsol": 0.97, "RPBE": 0.96}, {"member": "P", "PBEsol": 2.29, "RPBE": 2.38}, {"member": "K", "r²SCAN": 4.64, "PBEsol": 4.96, "RPBE": 4.96}, {"member": "Ti", "r²SCAN": -2.18, "PBEsol": -2.01, "RPBE": -1.95}, {"member": "V", "r²SCAN": -1.28, "PBEsol": -1.14, "RPBE": -1.16}, {"member": "Cr"}, {"member": "Mn"}, {"member": "Fe"}, {"member": "Co"}, {"member": "Ni"}, {"member": "Cu", "r²SCAN": 2.09, "PBEsol": 2.28, "RPBE": 2.12}, {"member": "Zn", "r²SCAN": 1.71, "PBEsol": 1.92, "RPBE": 1.79}, {"member": "Ga", "r²SCAN": 1.79, "PBEsol": 1.86, "RPBE": 1.84}, {"member": "Ge", "r²SCAN": 2.78, "PBEsol": 2.62, "RPBE": 2.69}, {"member": "Y", "r²SCAN": -0.19, "PBEsol": -0.14, "RPBE": -0.04}, {"member": "Zr", "r²SCAN": -1.51, "PBEsol": -1.41, "RPBE": -1.34}, {"member": "Nb", "r²SCAN": -1.11, "PBEsol": -1.0, "RPBE": -0.99}, {"member": "Ru", "r²SCAN": 1.22, "PBEsol": 1.35, "RPBE": 1.24}, {"member": "Rh", "r²SCAN": 1.51, "PBEsol": 1.63, "RPBE": 1.51}, {"member": "Pd", "r²SCAN": 2.34, "PBEsol": 2.43, "RPBE": 2.35}, {"member": "Ag", "r²SCAN": 3.43, "PBEsol": 3.52, "RPBE": 3.42}, {"member": "In", "r²SCAN": 2.95, "PBEsol": 3.13, "RPBE": 3.15}, {"member": "Sn", "r²SCAN": 3.37, "PBEsol": 3.39, "RPBE": 3.38}, {"member": "Sb", "r²SCAN": 4.23, "PBEsol": 4.01, "RPBE": 4.03}, {"member": "La", "r²SCAN": 0.2, "RPBE": 0.34}, {"member": "Hf", "r²SCAN": -1.64, "PBEsol": -1.49, "RPBE": -1.39}, {"member": "Ta", "r²SCAN": -1.17, "PBEsol": -1.04, "RPBE": -1.04}, {"member": "W", "r²SCAN": 0.2, "PBEsol": 0.18, "RPBE": 0.18}, {"member": "Re", "r²SCAN": 0.92, "PBEsol": 0.96, "RPBE": 0.93}, {"member": "Ir", "r²SCAN": 2.0, "PBEsol": 2.09, "RPBE": 1.96}, {"member": "Pt", "r²SCAN": 2.4, "PBEsol": 2.48, "RPBE": 2.39}, {"member": "Au", "r²SCAN": 3.76, "PBEsol": 3.78, "RPBE": 3.67}, {"member": "Bi", "r²SCAN": 5.34, "PBEsol": 5.14, "RPBE": 5.08}]}, {"quantity": "the guest's binding to the vacancy, positive where they attract, in eV", "methods_and_checks": ["Plane-wave PAW DFT, on paths that a learned potential proposed, in cells of 100 to 120 atoms that learned potentials quenched. The other methods are single points on them, and PBEsol's and RPBE's are scaled to their own volumes. This sort of host hasn't been checked. In metallic glasses, changes between guests in the main method's mean activation over the host's own atom missed those in measured activation energies of diffusion by 105% of their size. Sites differ, and one guest's barriers in one host scatter by a median 60% of their mean."], "members": [{"member": "Li", "note": "Beside the vacancy the guest led to an arrangement that is lower for the host's own atom too, and that gain would count as binding."}, {"member": "Be", "note": "Its record lists a doubt.", "r²SCAN": 0.86, "PBEsol": 0.64, "RPBE": 0.46}, {"member": "B", "note": "Its record lists a doubt.", "r²SCAN": 0.99, "PBEsol": 0.72, "RPBE": 0.61}, {"member": "Na", "note": "Beside the vacancy the guest led to an arrangement that is lower for the host's own atom too, and that gain would count as binding."}, {"member": "Mg", "note": "Beside the vacancy the guest led to an arrangement that is lower for the host's own atom too, and that gain would count as binding."}, {"member": "Al", "note": "Beside the vacancy the guest led to an arrangement that is lower for the host's own atom too, and that gain would count as binding."}, {"member": "Si", "note": "Beside the vacancy the guest led to an arrangement that is lower for the host's own atom too, and that gain would count as binding."}, {"member": "P", "note": "Beside the vacancy the guest led to an arrangement that is lower for the host's own atom too, and that gain would count as binding."}, {"member": "K", "note": "Beside the vacancy the guest led to an arrangement that is lower for the host's own atom too, and that gain would count as binding."}, {"member": "Ti", "note": "Beside the vacancy the guest led to an arrangement that is lower for the host's own atom too, and that gain would count as binding."}, {"member": "V", "note": "Beside the vacancy the guest led to an arrangement that is lower for the host's own atom too, and that gain would count as binding."}, {"member": "Cr"}, {"member": "Mn"}, {"member": "Fe"}, {"member": "Co"}, {"member": "Ni"}, {"member": "Cu", "note": "Beside the vacancy the guest led to an arrangement that is lower for the host's own atom too, and that gain would count as binding."}, {"member": "Zn", "note": "Beside the vacancy the guest led to an arrangement that is lower for the host's own atom too, and that gain would count as binding."}, {"member": "Ga", "note": "Beside the vacancy the guest led to an arrangement that is lower for the host's own atom too, and that gain would count as binding."}, {"member": "Ge", "note": "Beside the vacancy the guest led to an arrangement that is lower for the host's own atom too, and that gain would count as binding."}, {"member": "Y", "note": "Beside the vacancy the guest led to an arrangement that is lower for the host's own atom too, and that gain would count as binding."}, {"member": "Zr", "note": "Its record lists a doubt.", "r²SCAN": 0.48, "PBEsol": 0.37, "RPBE": 0.24}, {"member": "Nb", "note": "Beside the vacancy the guest led to an arrangement that is lower for the host's own atom too, and that gain would count as binding."}, {"member": "Ru", "note": "Beside the vacancy the guest led to an arrangement that is lower for the host's own atom too, and that gain would count as binding."}, {"member": "Rh", "note": "Beside the vacancy the guest led to an arrangement that is lower for the host's own atom too, and that gain would count as binding."}, {"member": "Pd", "r²SCAN": 0.5, "PBEsol": 0.33, "RPBE": 0.56}, {"member": "Ag", "note": "Beside the vacancy the guest led to an arrangement that is lower for the host's own atom too, and that gain would count as binding."}, {"member": "In", "note": "Beside the vacancy the guest led to an arrangement that is lower for the host's own atom too, and that gain would count as binding."}, {"member": "Sn", "note": "Beside the vacancy the guest led to an arrangement that is lower for the host's own atom too, and that gain would count as binding."}, {"member": "Sb", "note": "Beside the vacancy the guest led to an arrangement that is lower for the host's own atom too, and that gain would count as binding."}, {"member": "La", "note": "Its record lists a doubt.", "r²SCAN": 1.41, "PBEsol": 1.2, "RPBE": 1.31}, {"member": "Hf", "note": "Its record lists a doubt.", "r²SCAN": 0.24, "PBEsol": 0.22, "RPBE": 0.06}, {"member": "Ta", "note": "Beside the vacancy the guest led to an arrangement that is lower for the host's own atom too, and that gain would count as binding."}, {"member": "W", "note": "Beside the vacancy the guest led to an arrangement that is lower for the host's own atom too, and that gain would count as binding."}, {"member": "Re", "note": "Beside the vacancy the guest led to an arrangement that is lower for the host's own atom too, and that gain would count as binding."}, {"member": "Ir", "note": "Beside the vacancy the guest led to an arrangement that is lower for the host's own atom too, and that gain would count as binding."}, {"member": "Pt", "note": "Beside the vacancy the guest led to an arrangement that is lower for the host's own atom too, and that gain would count as binding."}, {"member": "Au", "note": "Beside the vacancy the guest led to an arrangement that is lower for the host's own atom too, and that gain would count as binding."}, {"member": "Bi", "note": "The guest's places with and without the vacancy are 1.3 Å apart, so the difference between two sites might count as binding."}], "agreement": {"margin": 0.05, "all methods": {"on_each_member's_sign": {"agree": 6, "disagree": 0}, "on_each_pair's_order": {"agree": 12, "disagree": 1, "too_close_to_tell": 2}}, "PBEsol against r²SCAN": {"on_each_member's_sign": {"agree": 6, "disagree": 0}, "on_each_pair's_order": {"agree": 14, "disagree": 0, "too_close_to_tell": 1}, "mean_difference": -0.167, "mean_absolute_difference_as_percent_of_the_mean_size": 22.3, "mean_absolute_difference_in_changes_between_members_as_percent_of_their_mean_size": 20.9}, "RPBE against r²SCAN": {"on_each_member's_sign": {"agree": 6, "disagree": 0}, "on_each_pair's_order": {"agree": 12, "disagree": 1, "too_close_to_tell": 2}, "mean_difference": -0.207, "mean_absolute_difference_as_percent_of_the_mean_size": 30.4, "mean_absolute_difference_in_changes_between_members_as_percent_of_their_mean_size": 41.3}}}, {"quantity": "the hop's barrier, in eV", "methods_and_checks": ["Plane-wave PAW DFT, on paths that a learned potential proposed, in cells of 100 to 120 atoms that learned potentials quenched. The other methods are single points on them, and PBEsol's and RPBE's are scaled to their own volumes. This sort of host hasn't been checked. In metallic glasses, changes between guests in the main method's mean activation over the host's own atom missed those in measured activation energies of diffusion by 105% of their size. Sites differ, and one guest's barriers in one host scatter by a median 60% of their mean."], "members": [{"member": "Li", "note": "Its record lists a doubt.", "r²SCAN": 0.61, "PBEsol": 0.68, "RPBE": 0.63}, {"member": "Be", "note": "Its record lists a doubt.", "r²SCAN": 1.04, "PBEsol": 0.73, "RPBE": 0.77}, {"member": "B", "note": "Its record lists a doubt.", "r²SCAN": 1.8, "PBEsol": 1.59, "RPBE": 1.66}, {"member": "Na", "note": "Its record lists a doubt.", "r²SCAN": 0.6, "PBEsol": 0.61, "RPBE": 0.58}, {"member": "Mg", "note": "Its record lists a doubt.", "r²SCAN": 0.69, "PBEsol": 0.75, "RPBE": 0.71}, {"member": "Al", "r²SCAN": 1.12, "PBEsol": 1.02, "RPBE": 1.2}, {"member": "Si", "r²SCAN": 1.38, "PBEsol": 1.32, "RPBE": 1.4}, {"member": "P", "note": "Its record lists a doubt.", "r²SCAN": 0.64, "PBEsol": 0.74, "RPBE": 0.59}, {"member": "K", "note": "Its record lists a doubt.", "r²SCAN": 0.48, "PBEsol": 0.48, "RPBE": 0.43}, {"member": "Ti", "r²SCAN": 1.13, "PBEsol": 1.12, "RPBE": 1.25}, {"member": "V", "PBEsol": 1.49, "RPBE": 1.55}, {"member": "Cr"}, {"member": "Mn"}, {"member": "Fe"}, {"member": "Co"}, {"member": "Ni"}, {"member": "Cu", "note": "Its record lists a doubt.", "r²SCAN": 0.63, "RPBE": 0.58}, {"member": "Zn", "note": "Its record lists a doubt.", "r²SCAN": 0.68, "PBEsol": 0.78, "RPBE": 0.69}, {"member": "Ga", "note": "Its record lists a doubt.", "r²SCAN": 0.66, "PBEsol": 0.68, "RPBE": 0.68}, {"member": "Ge", "note": "Its record lists a doubt.", "r²SCAN": 0.75, "PBEsol": 0.81, "RPBE": 0.72}, {"member": "Y", "note": "Its record lists a doubt.", "r²SCAN": 0.4, "PBEsol": 0.48, "RPBE": 0.48}, {"member": "Zr", "note": "Its record lists a doubt.", "r²SCAN": 0.75, "PBEsol": 0.71, "RPBE": 0.71}, {"member": "Nb", "r²SCAN": 0.73, "PBEsol": 0.77, "RPBE": 0.94}, {"member": "Mo", "r²SCAN": 0.97, "PBEsol": 1.08, "RPBE": 1.12}, {"member": "Ru", "r²SCAN": 1.32, "RPBE": 1.35}, {"member": "Rh", "r²SCAN": 1.09, "PBEsol": 1.12, "RPBE": 1.17}, {"member": "Pd", "PBEsol": 0.22, "RPBE": 0.43}, {"member": "Ag", "note": "Its record lists a doubt.", "r²SCAN": 0.58, "PBEsol": 0.69, "RPBE": 0.61}, {"member": "In", "note": "Its record lists a doubt.", "r²SCAN": 0.59, "PBEsol": 0.76, "RPBE": 0.71}, {"member": "Sn", "note": "Its record lists a doubt.", "PBEsol": 0.81, "RPBE": 0.76}, {"member": "Sb", "note": "Its record lists a doubt.", "r²SCAN": 0.79, "PBEsol": 0.85, "RPBE": 0.89}, {"member": "La", "note": "Its record lists a doubt.", "r²SCAN": 0.2, "PBEsol": 0.12, "RPBE": 0.01}, {"member": "Hf", "note": "Its record lists a doubt.", "PBEsol": 0.69}, {"member": "Ta", "PBEsol": 1.12, "RPBE": 1.34}, {"member": "W", "r²SCAN": 1.16, "RPBE": 1.28}, {"member": "Re", "r²SCAN": 1.17, "PBEsol": 1.32, "RPBE": 1.19}, {"member": "Ir", "r²SCAN": 1.31, "PBEsol": 1.44, "RPBE": 1.42}, {"member": "Pt", "r²SCAN": 0.92, "PBEsol": 0.94, "RPBE": 0.96}, {"member": "Au", "note": "Its record lists a doubt.", "r²SCAN": 0.41, "PBEsol": 0.55, "RPBE": 0.43}, {"member": "Bi", "note": "Its record lists a doubt.", "r²SCAN": 0.75, "PBEsol": 0.74, "RPBE": 0.62}]}, {"quantity": "the energy of forming the vacancy beside the guest and making the hop, over that for the host's own atom, in eV", "methods_and_checks": ["Plane-wave PAW DFT, on paths that a learned potential proposed, in cells of 100 to 120 atoms that learned potentials quenched. The other methods are single points on them, and PBEsol's and RPBE's are scaled to their own volumes. This sort of host hasn't been checked. In metallic glasses, changes between guests in the main method's mean activation over the host's own atom missed those in measured activation energies of diffusion by 105% of their size. Sites differ, and one guest's barriers in one host scatter by a median 60% of their mean."], "members": [{"member": "Li", "note": "Beside the vacancy the guest led to an arrangement that is lower for the host's own atom too, and that gain would count as binding."}, {"member": "Be", "note": "Its record lists a doubt.", "r²SCAN": -0.79, "PBEsol": -0.99, "RPBE": -0.81}, {"member": "B", "note": "Its record lists a doubt.", "r²SCAN": -0.16, "PBEsol": -0.22, "RPBE": -0.06}, {"member": "Na", "note": "Beside the vacancy the guest led to an arrangement that is lower for the host's own atom too, and that gain would count as binding."}, {"member": "Mg", "note": "Beside the vacancy the guest led to an arrangement that is lower for the host's own atom too, and that gain would count as binding."}, {"member": "Al", "note": "Beside the vacancy the guest led to an arrangement that is lower for the host's own atom too, and that gain would count as binding."}, {"member": "Si", "note": "Beside the vacancy the guest led to an arrangement that is lower for the host's own atom too, and that gain would count as binding."}, {"member": "P", "note": "Beside the vacancy the guest led to an arrangement that is lower for the host's own atom too, and that gain would count as binding."}, {"member": "K", "note": "Beside the vacancy the guest led to an arrangement that is lower for the host's own atom too, and that gain would count as binding."}, {"member": "Ti", "note": "Beside the vacancy the guest led to an arrangement that is lower for the host's own atom too, and that gain would count as binding."}, {"member": "V", "note": "Beside the vacancy the guest led to an arrangement that is lower for the host's own atom too, and that gain would count as binding."}, {"member": "Cr"}, {"member": "Mn"}, {"member": "Fe"}, {"member": "Co"}, {"member": "Ni"}, {"member": "Cu", "note": "Beside the vacancy the guest led to an arrangement that is lower for the host's own atom too, and that gain would count as binding."}, {"member": "Zn", "note": "Beside the vacancy the guest led to an arrangement that is lower for the host's own atom too, and that gain would count as binding."}, {"member": "Ga", "note": "Beside the vacancy the guest led to an arrangement that is lower for the host's own atom too, and that gain would count as binding."}, {"member": "Ge", "note": "Beside the vacancy the guest led to an arrangement that is lower for the host's own atom too, and that gain would count as binding."}, {"member": "Y", "note": "Beside the vacancy the guest led to an arrangement that is lower for the host's own atom too, and that gain would count as binding."}, {"member": "Zr", "note": "Its record lists a doubt.", "r²SCAN": -0.7, "PBEsol": -0.73, "RPBE": -0.64}, {"member": "Nb", "note": "Beside the vacancy the guest led to an arrangement that is lower for the host's own atom too, and that gain would count as binding."}, {"member": "Ru", "note": "Beside the vacancy the guest led to an arrangement that is lower for the host's own atom too, and that gain would count as binding."}, {"member": "Rh", "note": "Beside the vacancy the guest led to an arrangement that is lower for the host's own atom too, and that gain would count as binding."}, {"member": "Pd", "r²SCAN": -1.18, "PBEsol": -1.19, "RPBE": -1.25}, {"member": "Ag", "note": "Beside the vacancy the guest led to an arrangement that is lower for the host's own atom too, and that gain would count as binding."}, {"member": "In", "note": "Beside the vacancy the guest led to an arrangement that is lower for the host's own atom too, and that gain would count as binding."}, {"member": "Sn", "note": "Beside the vacancy the guest led to an arrangement that is lower for the host's own atom too, and that gain would count as binding."}, {"member": "Sb", "note": "Beside the vacancy the guest led to an arrangement that is lower for the host's own atom too, and that gain would count as binding."}, {"member": "La", "note": "Its record lists a doubt.", "r²SCAN": -2.17, "PBEsol": -2.16, "RPBE": -2.42}, {"member": "Hf", "note": "Its record lists a doubt.", "r²SCAN": -0.56, "PBEsol": -0.62, "RPBE": -0.53}, {"member": "Ta", "note": "Beside the vacancy the guest led to an arrangement that is lower for the host's own atom too, and that gain would count as binding."}, {"member": "W", "note": "Beside the vacancy the guest led to an arrangement that is lower for the host's own atom too, and that gain would count as binding."}, {"member": "Re", "note": "Beside the vacancy the guest led to an arrangement that is lower for the host's own atom too, and that gain would count as binding."}, {"member": "Ir", "note": "Beside the vacancy the guest led to an arrangement that is lower for the host's own atom too, and that gain would count as binding."}, {"member": "Pt", "note": "Beside the vacancy the guest led to an arrangement that is lower for the host's own atom too, and that gain would count as binding."}, {"member": "Au", "note": "Beside the vacancy the guest led to an arrangement that is lower for the host's own atom too, and that gain would count as binding."}, {"member": "Bi", "note": "The guest's places with and without the vacancy are 1.3 Å apart, so the difference between two sites might count as binding."}], "agreement": {"margin": 0.05, "all methods": {"on_each_member's_sign": {"agree": 6, "disagree": 0}, "on_each_pair's_order": {"agree": 15, "disagree": 0}}, "PBEsol against r²SCAN": {"on_each_member's_sign": {"agree": 6, "disagree": 0}, "on_each_pair's_order": {"agree": 15, "disagree": 0}, "mean_difference": -0.0583, "mean_absolute_difference_as_percent_of_the_mean_size": 6.7, "mean_absolute_difference_in_changes_between_members_as_percent_of_their_mean_size": 10.2}, "RPBE against r²SCAN": {"on_each_member's_sign": {"agree": 6, "disagree": 0}, "on_each_pair's_order": {"agree": 15, "disagree": 0}, "mean_difference": -0.025, "mean_absolute_difference_as_percent_of_the_mean_size": 9.5, "mean_absolute_difference_in_changes_between_members_as_percent_of_their_mean_size": 18.2}}}]}